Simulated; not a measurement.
{"formula": "FeTiO3", "space_group": "Cmcm", "property": "electric field gradients and quadrupole couplings", "method": {"name": "r²SCAN+U (U = 2.5 eV on Fe and 1.4 eV on Ti)", "program": "dft", "known_error": "In our tests on 74 crystals, none a known magnet or with a U, 83 quadrupole couplings lay typically 10% from the measured ones, but small ones can be far off, and in four salts with nearly degenerate d orbitals Fe's Mössbauer splittings were mostly 1.6 to 3 times too large."}, "notes": ["The gradients are for atoms at rest. Vzz is the tensor's principal value of largest size. A coupling is the size of eQVzz/h, for the isotope's tabulated quadrupole moment Q (Stone, IAEA, INDC(NDS)-0833, 2021). A site's number counts its element's sites in the structure's order.", "The gradients are those of the magnetic state, whose order, uneven filling of the orbitals or slight distortion can give a site a gradient or an asymmetry that the structure's symmetry forbids. Where it makes a site's atoms differ, the largest is given. An NQR line leaves out the hyperfine field of that order, which would split it.", "The remaining notes are on the crystal's structure and ground state.", "In our tests on oxides, the gap in r²SCAN with a U missed measured ones by 0.5 eV on average, and was about as often too wide as too narrow.", "r²SCAN+U can choose the wrong magnetic order, or give one to a crystal that really has none."], "caution": "Some of these results are doubtful; see the notes after them.", "values": {"sites": {"Fe": {"Vzz_1e21_V_per_m2": 16.2, "asymmetry": 0.15}, "Ti": {"Vzz_1e21_V_per_m2": -0.97, "asymmetry": 0.83, "Vzz_axis": "along b (towards a neighbouring O)", "isotope": "49Ti", "quadrupole_coupling_size_MHz": 5.77, "highest_NQR_line_MHz": 1.14}, "O1": {"Vzz_1e21_V_per_m2": 2.33, "asymmetry": 0.05, "isotope": "17O", "quadrupole_coupling_size_MHz": 1.44, "highest_NQR_line_MHz": 0.432}, "O2": {"Vzz_1e21_V_per_m2": -1.28, "asymmetry": 0.1, "isotope": "17O", "quadrupole_coupling_size_MHz": 0.789, "highest_NQR_line_MHz": 0.236}}}, "structure": {"cell": {"a": 5.331, "b": 10.402, "c": 5.334}, "sites": [["Fe", "4c", 0, 0.0875, 0.25], ["Ti", "4c", 0, 0.4348, 0.25], ["O", "4c", 0, 0.2695, 0.25], ["O", "8e", 0.2625, 0, 0]], "relaxed_in": "r²SCAN+U (U = 2.5 eV on Fe and 1.4 eV on Ti)", "starting_structure": "a calculated one from the Materials Project"}, "ground_state": {"method": "r²SCAN+U", "program": "dft", "energy_above_hull_meV_per_atom": 76, "magnetic_order": "antiferromagnetic"}, "notes_on_the_results": {"notes": ["Where the asymmetry is near 1, Vzz's sign and axis say little.", "The remaining notes are on the crystal's structure and ground state.", "The crystal's relaxation began in space group P-1 with 10 atoms in the primitive cell, and ended within 0.03 Å of the higher symmetry of space group Cmcm.", "The crystal lies 76 meV per atom above another structure of this formula, one from the Materials Project in space group P-1.", "The electrons with a U may settle in several states, and this is the lowest that a search found in this cell."]}, "run_times": {"this_property": ["r²SCAN+U single point with electric field gradients (20 atoms, 144 k-points, spin-polarised): 34 s on 16 vCPUs (Intel Xeon)."]}}